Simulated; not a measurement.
{"film": "amorphous AlN", "guest": "Hf", "charge": "+2", "method": "Plane-wave PAW DFT in our DFT code, at Γ, in fixed periodic cells with one added atom of the guest. Many starts were proposed by a learned potential, and r²SCAN found every structure here, with a cutoff of 330 eV, coarse grids and a held total spin. Energies are single points at those structures, with a free spin and the program's search for lower electronic states, in r²SCAN, r²SCAN+rVV10 and PBEsol at 570 eV, and in HSE06 and DD-PBE0 at 510 eV. (The cutoffs are smooth, and the program's warnings quote their upper ends, 10% higher.) Another method may prefer another site, spin or path than r²SCAN's. DD-PBE0 is PBE0 with 1/ε∞ of exact exchange, here 0.23. A full shell with a wide gap was tested for a magnetic state only in r²SCAN. There is no spin–orbit coupling, and no thermal or zero-point term. A cell's highest filled and lowest empty Kohn–Sham levels are given where they lie at the guest, shifted for its images, which can put them outside the gap.", "cells": "The film is modelled by 6 periodic cells, with no surface, which were chosen from 12 for a low energy and a wide gap. First the learned potential PET-MAD-S 1.6 quenched them from the melt at a median rate of about 100 K/ps, with springs to keep hot anions from pairing. r²SCAN, in an earlier build of our DFT code, then aged each by keeping whichever of over 100 local disturbances lowered it, and r²SCAN+rVV10 relaxed it to zero stress. This record uses 3 of them.", "check_against_measurements": "This film and charge haven't been checked. In the method's main check, which it missed, singly charged ions' barriers in SiO₂ and As₂Se₃ were about a quarter too low. Six looser comparisons were from 56% too low to 31% too high, and four disputed or doubtful measurements were missed by factors of 2 to 9.", "known_errors": "Cells' barriers scatter by a median 21% of their mean. A missed chain leaves a barrier too high, and a missed site too low. Searched twice as hard from another seed, 11 barriers under 2.8 eV moved by a mean of 7% (37% at worst). Higher ones are usually too high: 11 moved by a mean of 12% (39% at worst), mostly downwards. The RPA, at r²SCAN's structures, differed from 113 full shells' barriers by a mean of 4%, and VASP's r²SCAN from 14 barriers by 1%. In cells four times as large, 9 barriers at charge +1 moved by a mean of 1.4%, and 3 other saddles weren't found again. Real films have rarer and deeper traps, and other defects, than a few small cells do.", "film_alone": {"atoms_in_a_cell": {"Al": 54, "N": 54}, "density_g_per_cm3": 3.11, "r²SCAN_permittivity_at_Γ_as_a_median_of_three_cells": {"static": 9.71, "optical": 4.26}, "gap_at_Γ_eV": {"r²SCAN": 2.81, "r²SCAN+rVV10": 2.77, "PBEsol": 2.27, "HSE06": 3.54, "DD-PBE0": 4.12}}, "definitions": "A cell's barrier is the highest top on the lowest chain of hops found that takes the guest from its lowest site to a site at least 10 Å away, and counts from the lowest site. The search, in r²SCAN, pulled the guest from the low sites in many directions, ran elastic bands between some of them, converged the saddles that mattered, and relaxed to both sides of each. The other methods were run only at the first site and r²SCAN's one or two highest tops, so they can miss their own highest. It's that atom's own barrier, with no field and no other defect. The charge is the whole cell's, and the barrier has no correction for its images. The film's strain energy is that of its atoms as they stand, with the guest taken away, over the untouched film. Its lasting change compares the last site with the first, each emptied and relaxed. Two of the film's atoms count as bonded up to 0.33 Å over their covalent radii's sum, unless both are Si, Ge, B or P and they share two or more N, O or C neighbours. A bond is listed as broken or made only if their distance also changes by over 0.5 Å, and a metal's contacts with metals, Si or Ge aren't listed.", "this_charge's_mean_energy_over_the_stablest_at_mid-gap_eV": {"r²SCAN": 0.0, "HSE06": 0.0}, "mean_barrier_eV": {"r²SCAN": 4.56, "r²SCAN+rVV10": 4.52, "PBEsol": 4.13, "HSE06": 4.57, "DD-PBE0": 4.55}, "methods_spread_percent_of_r²SCAN's": 10, "methods_agree_on_the_cells'_order": true, "rates": {"about": "log₁₀ of the rate a second of such a move, from each method's mean barrier, with an assumed prefactor of 10¹³ a second, no field, and the film and the charge unchanged. An error of 0.2 eV is 1.5 powers of ten at 400 °C.", "100 °C": {"r²SCAN": -48.6, "r²SCAN+rVV10": -48.0, "PBEsol": -42.8, "HSE06": -48.7, "DD-PBE0": -48.5, "r²SCAN's_slowest_and_fastest_cells": [-63.3, -34.2]}, "400 °C": {"r²SCAN": -21.1, "r²SCAN+rVV10": -20.8, "PBEsol": -17.9, "HSE06": -21.2, "DD-PBE0": -21.1, "r²SCAN's_slowest_and_fastest_cells": [-29.3, -13.2]}}, "by_cell": {"cell 1": {"search": "12 paths that a learned potential proposed, 295 pulls and 15 bands met 173 sites and 66 converged saddles, in 13,539 force calls, of which the last 4,814 gained little or nothing.", "barrier_eV": {"r²SCAN": 3.5, "r²SCAN+rVV10": 3.54, "PBEsol": 3.45, "HSE06": 3.5, "DD-PBE0": 3.51}, "r²SCAN": {"lowest_site": {"film's_bonds_changed": {"broken": {"Al–N": 8}, "made": {"Al–N": 6}}, "neighbours_Å": "N 2.09, N 2.09, N 2.22, N 2.23, N 2.49", "guest's_Bader_charge_e": 2.28, "cell's_moment_μB": 0, "film's_strain_energy_eV": 7.95, "atoms_within_3.6_Å_of_the_guest_xyz": "N 1.36 -0.70 1.42; N 1.57 -0.48 -1.29; N -1.94 -0.35 1.01; N -0.99 0.77 -1.84; N 0.66 2.10 1.18; Al -1.52 -1.00 -2.06; Al 2.68 -0.98 0.11; Al -1.96 1.48 1.55; Al 2.12 0.98 1.76; Al 0.93 -2.02 -2.04; Al 0.66 -1.50 2.91; Al -1.74 2.43 -1.50; Al 1.12 3.23 -0.34; Al 2.45 0.73 -2.43"}, "highest_top": {"distance_from_the_lowest_site_Å": 8.6, "film's_bonds_changed_since_then": {"broken": {"Al–N": 9}, "made": {"Al–N": 10}}, "neighbours_Å": "N 1.91, N 1.97, N 2.19, N 2.21, Al 2.61", "cell's_moment_μB": 0, "lowest_empty_level": {"over_the_film's_valence_edge_eV": 1.68, "share_on_the_guest": 0.37}, "film's_strain_energy_eV": 8.54, "atoms_within_3.6_Å_of_the_guest_xyz": "N 1.83 0.50 0.25; N -0.75 -0.67 1.69; N -1.61 -0.87 -1.20; N -0.48 1.96 -0.91; Al -1.57 -1.98 0.52; Al -1.13 0.74 -2.24; Al 1.43 2.15 -0.55; Al 2.51 -0.49 1.71; N 0.40 0.00 -3.09; Al -1.30 0.85 2.72; Al -1.85 2.59 0.35; N -0.20 -3.20 0.31; Al -3.32 -0.35 -0.63; Al 1.82 -1.23 -2.76; N -1.09 2.62 2.10; N -3.26 1.40 0.04; Al -0.03 -1.29 3.34"}, "hops": [{"top_eV": 3.37, "neighbours_at_the_top_Å": "N 2.05, N 2.05, N 2.08, N 2.44, N 2.79", "next_site_eV": 1.46, "neighbours_there_Å": "N 1.99, N 2.10, N 2.14, N 2.17, N 3.03", "guest_moves_Å": 2.9, "film's_largest_move_Å": 2.4, "lesser_sites_passed": 6}, {"top_eV": 3.27, "neighbours_at_the_top_Å": "N 2.14, N 2.21, N 2.36, N 2.50, Al 2.66, N 2.73", "next_site_eV": 1.91, "neighbours_there_Å": "N 2.04, N 2.17, N 2.23, N 2.26, Al 2.67", "guest_moves_Å": 3.5, "film's_largest_move_Å": 1.8, "lesser_sites_passed": 3}, {"top_eV": 3.15, "neighbours_at_the_top_Å": "N 1.97, N 2.11, N 2.11, N 2.45, Al 2.56, Al 2.66, Al 2.91", "next_site_eV": 0.64, "neighbours_there_Å": "N 2.08, N 2.10, N 2.13, Al 2.73, N 2.73", "guest_moves_Å": 1.4, "film's_largest_move_Å": 1.7, "lesser_sites_passed": 2}, {"top_eV": 3.12, "neighbours_at_the_top_Å": "N 2.05, N 2.18, N 2.19, N 2.40, Al 2.58, Al 2.91", "next_site_eV": 1.27, "neighbours_there_Å": "N 2.00, N 2.18, N 2.18, N 2.23, Al 3.00", "guest_moves_Å": 0.3, "film's_largest_move_Å": 3.4, "lesser_sites_passed": 2}, {"top_eV": 2.54, "neighbours_at_the_top_Å": "N 1.99, N 2.18, N 2.18, N 2.20, Al 2.68, Al 3.13", "next_site_eV": 0.29, "neighbours_there_Å": "N 1.95, N 2.12, N 2.17, N 2.24, Al 3.07", "guest_moves_Å": 0.3, "film's_largest_move_Å": 3.8, "lesser_sites_passed": 2}, {"top_eV": 3.5, "neighbours_at_the_top_Å": "N 1.91, N 1.97, N 2.19, N 2.21, Al 2.61", "next_site_eV": 2.87, "neighbours_there_Å": "N 1.99, N 2.01, N 2.08, N 2.12, N 2.77", "guest_moves_Å": 4.4, "film's_largest_move_Å": 2.7, "lesser_sites_passed": 6}], "film's_bonds_changed_at_the_end": {"broken": {"Al–N": 11}, "made": {"Al–N": 10}}, "lasting_change_in_the_film_eV": 1.6}}, "cell 2": {"search": "12 paths that a learned potential proposed, 814 pulls and 27 bands met 337 sites and 105 converged saddles, in 30,833 force calls, of which the last 9,606 gained little or nothing.", "barrier_eV": {"r²SCAN": 5.65, "r²SCAN+rVV10": 5.59, "PBEsol": 4.95, "HSE06": 5.66, "DD-PBE0": 5.63}, "r²SCAN": {"lowest_site": {"film's_bonds_changed": {"broken": {"Al–N": 14}, "made": {"Al–N": 11}}, "neighbours_Å": "N 2.06, N 2.09, N 2.13, N 2.14, N 2.62", "cell's_moment_μB": 0, "film's_strain_energy_eV": 9.66, "atoms_within_3.6_Å_of_the_guest_xyz": "N 1.55 -1.33 -0.31; N 0.61 0.84 1.81; N -1.64 -0.98 0.93; N -1.13 1.49 -1.03; N 1.70 1.95 -0.43; Al 0.13 2.84 -0.79; Al 2.12 1.81 1.32; Al -0.54 2.35 2.07; Al -2.29 0.11 2.31; Al 0.46 -0.49 3.19; Al -2.64 1.96 -0.03; Al -3.07 -1.17 -0.28; Al 3.24 -0.58 0.42; N 0.60 -2.27 2.38; Al 1.81 -2.66 0.97; Al -1.21 -2.62 1.76; N -2.15 -2.05 -1.64; N -2.26 1.85 1.79; Al 1.85 -2.13 -1.99; Al -1.56 1.48 -2.84; Al -1.33 -1.22 -3.09"}, "highest_top": {"distance_from_the_lowest_site_Å": 10.3, "film's_bonds_changed_since_then": {"broken": {"Al–N": 23}, "made": {"Al–N": 25}}, "neighbours_Å": "N 2.07, N 2.08, N 2.10, N 2.26, Al 2.44, N 2.57, N 2.74", "guest's_Bader_charge_e": 2.36, "cell's_moment_μB": 0, "film's_strain_energy_eV": 12.35, "atoms_within_3.6_Å_of_the_guest_xyz": "N -0.33 0.77 1.90; N 0.79 -0.02 -1.92; N -2.05 0.33 -0.28; N -0.80 -1.97 0.78; Al -1.94 -0.25 1.45; N 1.07 2.33 -0.20; N 2.01 -1.78 0.55; Al 1.97 1.45 -1.50; Al 2.24 -1.26 -1.30; Al 0.42 2.48 1.53; Al -0.15 -1.51 -2.59; Al 1.89 -1.26 2.42; Al -2.85 -0.55 -1.71; N -1.82 -2.06 -2.04; Al 0.85 -3.32 0.06; Al -1.88 -2.98 -0.41"}, "hops": [{"top_eV": 3.58, "neighbours_at_the_top_Å": "N 2.02, N 2.09, N 2.51, N 2.60, N 2.76, Al 2.77, Al 3.35", "next_site_eV": 2.58, "neighbours_there_Å": "N 2.03, N 2.12, N 2.19, N 2.57, N 2.59, Al 2.74, N 2.88, Al 3.25", "guest_moves_Å": 2.1, "film's_largest_move_Å": 2.4, "lesser_sites_passed": 1}, {"top_eV": 4.5, "neighbours_at_the_top_Å": "N 2.06, N 2.10, N 2.17, Al 2.66, Al 2.76, N 2.80, N 2.86", "next_site_eV": 1.2, "neighbours_there_Å": "N 1.94, N 2.08, N 2.15, N 2.48, Al 2.98", "guest_moves_Å": 2.4, "film's_largest_move_Å": 2.5, "lesser_sites_passed": 6}, {"top_eV": 4.25, "neighbours_at_the_top_Å": "N 2.08, N 2.12, N 2.17, N 2.22, N 2.35, N 2.46, Al 2.55", "next_site_eV": 2.66, "neighbours_there_Å": "N 2.08, N 2.10, N 2.12, N 2.29, N 2.49, Al 2.61, N 2.81", "guest_moves_Å": 2.2, "film's_largest_move_Å": 2.1, "lesser_sites_passed": 4}, {"top_eV": 4.84, "neighbours_at_the_top_Å": "N 2.06, N 2.11, N 2.14, N 2.21, N 2.29, Al 2.53, Al 2.56, N 2.77", "next_site_eV": 3.3, "neighbours_there_Å": "N 2.06, N 2.10, N 2.21, N 2.22, N 2.30, N 2.32, Al 2.51", "guest_moves_Å": 2.5, "film's_largest_move_Å": 1.4, "lesser_sites_passed": 3}, {"top_eV": 5.58, "neighbours_at_the_top_Å": "N 2.00, N 2.04, N 2.06, N 2.11, N 2.63", "next_site_eV": 1.99, "neighbours_there_Å": "N 2.06, N 2.08, N 2.09, N 2.12, N 2.18", "guest_moves_Å": 3.8, "film's_largest_move_Å": 2.0, "lesser_sites_passed": 7}, {"top_eV": 5.65, "neighbours_at_the_top_Å": "N 2.07, N 2.08, N 2.10, N 2.26, Al 2.44, N 2.57, N 2.74", "next_site_eV": 3.2, "neighbours_there_Å": "N 2.04, N 2.05, N 2.07, N 2.10, N 2.91, N 3.03", "guest_moves_Å": 1.7, "film's_largest_move_Å": 1.7}], "film's_bonds_changed_at_the_end": {"broken": {"Al–N": 20}, "made": {"Al–N": 22}}, "lasting_change_in_the_film_eV": -3.6}}, "cell 3": {"search": "7 paths that a learned potential proposed, 218 pulls and 13 bands met 139 sites and 28 converged saddles, in 9,738 force calls, of which the last 5,080 gained little or nothing.", "barrier_eV": {"r²SCAN": 4.52, "r²SCAN+rVV10": 4.44, "PBEsol": 3.99, "HSE06": 4.56, "DD-PBE0": 4.52}, "r²SCAN": {"lowest_site": {"film's_bonds_changed": {"broken": {"Al–N": 4}, "made": {"Al–N": 2}}, "neighbours_Å": "N 1.99, N 2.05, N 2.06, N 2.27, Al 2.58", "cell's_moment_μB": 0, "film's_strain_energy_eV": 7.36, "atoms_within_3.6_Å_of_the_guest_xyz": "N -0.75 0.11 1.84; N 1.00 -1.72 -0.49; N 1.14 1.66 -0.42; N -1.58 -0.70 -1.47; Al -1.96 1.14 -1.23; Al -0.35 2.82 -0.25; Al -0.30 -2.19 -1.81; Al 2.69 -1.14 -1.01; Al -2.40 1.17 1.66; Al 2.73 1.52 0.62; Al 0.57 0.64 3.09; N -2.64 -1.94 0.94; Al -1.86 -1.28 2.55; Al -3.30 -0.83 -0.37; Al 1.06 2.39 -2.24; N -3.35 0.96 0.06; Al 1.40 -3.10 0.77"}, "highest_top": {"distance_from_the_lowest_site_Å": 5.8, "film's_bonds_changed_since_then": {"broken": {"Al–N": 5}, "made": {"Al–N": 5}}, "neighbours_Å": "N 1.92, N 2.05, N 2.09, N 2.52, Al 2.54, N 2.62, Al 2.62, N 2.79", "cell's_moment_μB": 0, "film's_strain_energy_eV": 10.54, "atoms_within_3.6_Å_of_the_guest_xyz": "N 1.51 -1.05 0.54; N -1.62 -1.17 0.45; N 0.78 1.94 -0.16; N 0.10 -1.32 -2.14; Al -1.70 -1.01 -1.59; N -1.82 0.90 -1.65; Al -1.18 2.29 -0.50; Al 0.84 -1.04 2.32; Al 2.07 -1.40 -1.17; N -0.18 0.58 2.72; Al 2.67 1.39 -0.30; Al -2.83 0.07 1.19; N -2.26 1.86 0.97; N 2.58 0.29 -1.96; Al -1.11 2.23 2.37"}, "hops": [{"top_eV": 3.96, "top_is": "the highest point of a pull or a band, as no saddle converged", "neighbours_at_the_top_Å": "N 2.17, N 2.22, N 2.23, N 2.48, N 2.51, Al 2.52, N 2.90, N 2.94, N 3.05", "next_site_eV": 1.58, "neighbours_there_Å": "N 1.97, N 2.05, N 2.09, Al 2.51, N 2.62, N 2.74, Al 2.79, Al 2.96", "guest_moves_Å": 2.4, "film's_largest_move_Å": 3.0, "lesser_sites_passed": 2}, {"top_eV": 4.24, "neighbours_at_the_top_Å": "N 2.01, N 2.04, N 2.07, N 2.15, N 2.95", "next_site_eV": 0.72, "neighbours_there_Å": "N 2.00, N 2.03, N 2.06, N 2.13, N 2.66", "guest_moves_Å": 2.8, "film's_largest_move_Å": 2.5, "lesser_sites_passed": 4}, {"top_eV": 4.52, "neighbours_at_the_top_Å": "N 1.92, N 2.05, N 2.09, N 2.52, Al 2.54, N 2.62, Al 2.62, N 2.79", "next_site_eV": 1.69, "neighbours_there_Å": "N 2.06, N 2.07, N 2.13, N 2.14, N 2.90, N 3.01", "guest_moves_Å": 2.7, "film's_largest_move_Å": 2.3, "lesser_sites_passed": 1}, {"top_eV": 4.09, "neighbours_at_the_top_Å": "N 2.06, N 2.11, N 2.32, N 2.47, Al 2.59, N 2.75, N 2.88", "next_site_eV": 1.91, "neighbours_there_Å": "N 2.01, N 2.09, N 2.11, N 2.44, Al 2.54, N 2.92", "guest_moves_Å": 2.9, "film's_largest_move_Å": 2.3, "lesser_sites_passed": 6}, {"top_eV": 4.17, "neighbours_at_the_top_Å": "N 2.07, N 2.07, N 2.23, Al 2.64, N 2.65, N 2.66", "next_site_eV": 2.65, "neighbours_there_Å": "N 2.04, N 2.13, N 2.15, N 2.18, Al 2.67", "guest_moves_Å": 2.2, "film's_largest_move_Å": 2.1, "lesser_sites_passed": 2}, {"top_eV": 4.36, "neighbours_at_the_top_Å": "N 2.00, N 2.20, N 2.34, Al 2.42, N 2.48, Al 2.63, N 2.68, N 2.74, Al 2.77", "next_site_eV": 2.46, "neighbours_there_Å": "N 2.01, N 2.06, N 2.33, N 2.39, N 2.62, Al 2.66", "guest_moves_Å": 2.3, "film's_largest_move_Å": 1.5}], "film's_bonds_changed_at_the_end": {"broken": {"Al–N": 5}, "made": {"Al–N": 5}}, "lasting_change_in_the_film_eV": 0.0}}}, "doubts": ["Some of these results are doubtful; see the notes after them."], "notes_on_the_results": {"doubts": ["In cell 1 the guest leaves the film damaged, so a lower way probably exists, which may be a collective one."]}, "run_times": ["further relaxations at one charge, in r²SCAN at the searches' cutoff, in our DFT code, 3 runs (109 atoms): 58 to 62 s each on one H100.", "a stretch of the search for hops, in r²SCAN at the searches' cutoff, in our DFT code, 7 runs (109 atoms): 360 to 1,839 s each on one H100.", "searches for saddles and their ends with a learned potential, and not DFT, 6 runs (109 atoms): 338 to 551 s each on one shared H100.", "saddles from proposed paths, in r²SCAN at the searches' cutoff, in our DFT code, 3 runs (109 atoms): 125 to 244 s each on one H100.", "single points in r²SCAN, with the search for lower states, in our DFT code, 11 runs (108 to 109 atoms): 92 to 844 s each on 8 vCPUs (AMD EPYC 9755).", "single points in r²SCAN, then r²SCAN+rVV10, then PBEsol, with the search for lower states, in our DFT code, 9 runs (109 atoms): 155 to 292 s each on 8 vCPUs (AMD EPYC 9755).", "single points in HSE06, then DD-PBE0, with the search for lower states, in our DFT code, 9 runs (109 atoms): 23 to 31 s each on one H100.", "relaxations of the film with the guest taken out, in r²SCAN at the searches' cutoff, in our DFT code, 3 runs (108 atoms): 265 to 558 s each on 4 vCPUs (AMD EPYC 9755).", "bands that could complete a lower chain, in r²SCAN at the searches' cutoff, in our DFT code, 2 runs (109 atoms): 31 to 75 s each on one H100."]}